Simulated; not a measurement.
{"formula": "Sr4AsI5", "space_group": "C2/m", "property": "Bader charges", "method": {"name": "r²SCAN+rVV10, with Bader's analysis of the density", "program": "our DFT code", "known_error": "In our tests on over 100 crystals, our DFT code's and VASP's mean charges of an element differed by 0.01 e in the median, and by about 0.3 e at most, in perchlorates, where our DFT code's match a calculation with all the electrons."}, "notes": ["A Bader charge is not an oxidation state: in a salt it's usually smaller, and in an alloy it also counts how the atoms share the space.", "Our own script averages the atoms' charges, and gives any maximum of the density on a bond between two like atoms of a non-metal or metalloid to those atoms.", "The values leave out spin–orbit coupling.", "The remaining notes are on the crystal's structure and ground state.", "The gap of a halide in r²SCAN+rVV10 is typically 25 to 35% too narrow, by our tests."], "values": {"mean_charges_e": {"Sr": 1.49, "As": -2.03, "I": -0.79}, "mean_basin_volumes_Å3": {"Sr": 20.5, "As": 47.3, "I": 55.2}}, "structure": {"cell": {"a": 20.188, "b": 4.631, "c": 9.093, "beta": 104.93}, "sites": [["Sr", "4i", 0.1575, 0, 0.0935], ["Sr", "4i", 0.4973, 0, 0.7695], ["As", "2a", 0, 0, 0], ["I", "2c", 0, 0, 0.5], ["I", "4i", 0.3308, 0, 0.1638], ["I", "4i", 0.329, 0, 0.6499]], "relaxed_in": "r²SCAN+rVV10", "starting_structure": "a calculated one from the Alexandria database"}, "ground_state": {"method": "r²SCAN+rVV10", "program": "our DFT code", "energy_above_hull_meV_per_atom": 11, "magnetic_order": "none"}, "run_times": {"this_property": ["Our DFT code, r²SCAN+rVV10 single point with Bader charges (10 atoms, 96 k-points): 13 s on 16 vCPUs (Intel Xeon)."]}}